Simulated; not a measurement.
{"formula": "Cu2ZnSiS4", "space_group": "Pmn2_1", "property": "a U for most anions' p and metals' d shells, and the gap", "method": {"name": "ACBN0, starting from the crystal as relaxed in r²SCAN", "program": "Octopus 16.4; Quantum ESPRESSO 7.5", "run_in": "PBEsol+U by ACBN0", "as_run": ["Octopus calculated a U, less its J, for each shell below, from its own orbitals and occupations by ACBN0, self-consistently in PBEsol, without spin or spin–orbit coupling and with no atom moved."], "by_quantity": ["band gap: PBEsol with ACBN0's U's"], "in_general": "ACBN0 gives most anions' p shells and most metals' filled or filling d shells a U, from their Hartree–Fock energy, self-consistently in PBEsol without spin–orbit coupling. Its orbitals aren't orthogonalised, which can change gaps by 1 eV. A magnet starts from its ground state's order, and its orbitals' states aren't searched. On 67 crystals, four magnetic, our tests missed measured gaps by 0.5 eV on average, and by up to 2.4. Octopus calculates the U's and the bands, and Quantum ESPRESSO checks the gap with the same U's. Our own scripts read the gaps from them."}, "notes": ["Octopus calculated a U, less its J, for each shell below, from its own orbitals and occupations by ACBN0, self-consistently in PBEsol, without spin or spin–orbit coupling and with no atom moved.", "The band edges were sought on the k-mesh, and at the ground state's own edges and nearest valleys."], "values": {"band_gap_by_ACBN0_in_eV": 2.2, "mean_U_of_the_most_electronegative_anion's_p_shell_by_ACBN0_in_eV": 2.8}, "structure": {"cell": {"a": 7.311, "b": 6.41, "c": 6.116}, "sites": [["Cu", "4b", 0.248, 0.1717, 0], ["Zn", "2a", 0, 0.3483, 0.4908], ["Si", "2a", 0, 0.6702, 0.9897], ["S", "2a", 0, 0.3553, 0.8738], ["S", "2a", 0, 0.6804, 0.3405], ["S", "4b", 0.2371, 0.8341, 0.8712]], "relaxed_in": "r²SCAN", "starting_structure": "a measured one from the Crystallography Open Database"}, "notes_on_the_results": {"notes": ["Hubbard U: Cu 3d 5.29, Zn 3d 10.58, S1 3p 2.83, S2 3p 2.74 and S3 3p 2.74 eV. No other shell gets one. A state counts towards a U by its share on that shell, so the U is smaller, often by half, where the shell's band mixes with another.", "Band gap: those U's give 2.20 eV (Quantum ESPRESSO, which checks it, gives 2.22 eV). It is direct. In plain PBEsol, on the same structure, the gap is 1.29 eV."]}, "run_times": {"this_calculation": ["Octopus, PBEsol ACBN0 self-consistent DFT+U ground state with a second run without U (16 atoms, 32 k-points, 36×38×44 real-space grid): 25 min on 16 vCPUs (AMD EPYC)."]}}